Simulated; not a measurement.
{"formula": "La6CoNiAg2", "space_group": "R-3", "property": "relaxed structure and formation energy", "method": {"name": "r²SCAN", "program": "dft", "known_error": "On alloys and other crystals with few anions or none in our tests, it missed measured formation enthalpies by 0.05 eV per atom and volumes by 1.5% on average. Its competing phases and elements may have used any of our builds. Put on one zero, their energies agreed within 0.13 meV per atom in nine of ten, but about one magnetic run in fifty ended in another state."}, "notes": ["A learned potential took the relaxation's first steps, and DFT finished it. No distortion of lower symmetry was looked for, except any that an order of spins or orbitals brings, so the crystal may be unstable against one.", "The hull is built from a list of measured and predicted phases of these elements, in the same method. Most of those were relaxed by a learned potential and then loosely by DFT, which in a few left the potential's cell as it was.", "In our tests the cohesive energies of 22 transition metals missed by 0.4 eV per atom on average, and a compound carries its elements' errors in proportion.", "The states at the Fermi level are averaged over about 0.1 eV.", "Our list of phases has no other structure of this formula, so none was compared.", "r²SCAN puts the magnetic metals Cr, Fe and Co too low in energy beside many of their compounds, so one that has been made can seem unstable, most of all where that element is among its competing phases. In our tests, the formation energies of CoSb, Co₂P, Zr₂Co, HfCo₂, FeGe, FeSi and Cr₃Si lay about 0.1 to 0.2 eV per atom above measured ones, but those of Pt's alloys with Cr or Fe (CrPt₃, FePt, FePt₃ and Fe₃Pt) lay about as far below."], "values": {"formation_energy_eV_per_atom": -0.105, "energy_above_hull_meV_per_atom": 86, "cohesive_energy_eV_per_atom": 3.98, "band_gap_eV": 0.0, "states_at_fermi_level_per_eV_per_atom": 1.06, "unenhanced_sommerfeld_coefficient_mJ_per_K2_per_mol_of_atoms": 2.5, "density_g_per_cm3": 6.52, "volume_Å3_per_atom": 29.73, "magnetic_order": "none", "dimensions_of_bonding": 3, "is_polar": false, "nearest_neighbours_Å": {"La–Co": 2.72, "La–Ni": 2.79, "La–Ag": 3.1}, "neighbours": {"La": "1 Co at 2.72 Å, 1 Ni at 2.79 Å, 3 Ag (1 at 3.10, 1 at 3.72 and 1 at 3.74 Å) and 6 La (2 at 3.69, 2 at 3.77 and 2 at 3.98 Å)", "Co": "6 La at 2.72 Å [octahedron, angles 86 to 94°]", "Ni": "6 La at 2.79 Å [octahedron, angles 85 to 95°]", "Ag": "9 La (3 at 3.10, 3 at 3.72 and 3 at 3.74 Å)"}, "lowest_mixture_of_other_formulas": [{"formula": "La7Ni3", "space_group": "P6_3mc", "share_of_atoms": 0.333, "formation_energy_eV_per_atom": -0.2, "structure_is_from": "the Materials Project"}, {"formula": "La3CoAg", "space_group": "Pnma", "share_of_atoms": 0.333, "formation_energy_eV_per_atom": -0.143, "structure_is_by_analogy": true}, {"formula": "LaAg", "space_group": "Pnma", "share_of_atoms": 0.267, "formation_energy_eV_per_atom": -0.268, "structure_is_by_analogy": true}, {"formula": "LaCo", "space_group": "P6_3/mmc", "share_of_atoms": 0.067, "formation_energy_eV_per_atom": -0.07, "structure_is_from": "our own calculations"}], "energy_above_that_mixture_meV_per_atom": 86}, "structure": {"cell": {"a": 7.684, "c": 17.44}, "sites": [["La", "18f", 0.0064, 0.407, 0.7496], ["Co", "3a", 0, 0, 0], ["Ni", "3b", 0, 0, 0.5], ["Ag", "6c", 0, 0, 0.2507]], "relaxed_in": "r²SCAN", "before_relaxation": {"source": "a calculated one from the Alexandria database", "space_group": "R-3", "cell": {"a": 7.743, "c": 17.426}, "sites": [["La", "18f", 0.0068, 0.4079, 0.7499], ["Co", "3a", 0, 0, 0], ["Ni", "3b", 0, 0, 0.5], ["Ag", "6c", 0, 0, 0.251]]}}, "notes_on_the_results": {"notes": ["The formation energy is relative to double hcp La, ferromagnetic fcc Co (lower in r²SCAN than its usual form), ferromagnetic fcc Ni and fcc Ag.", "No lower state came from starting with parallel or opposed spins."]}, "run_times": {"relaxation_and_ground_state": ["The learned potential PET-OMat, first guess at the structure, which DFT may not use (10 atoms): 13 s on 4 vCPUs (AMD EPYC).", "r²SCAN single point, 8 runs (10 atoms): from 18 s (5×5×5 k-mesh, light settings) to 90 s (5×5×5 k-mesh, spin-polarised, light settings) on 4 vCPUs, summing to 6.5 min.", "r²SCAN single point, 2 runs (10 atoms): 14 s (324 k-points) and 30 s (5×5×5 k-mesh, spin-polarised, light settings) on 16 vCPUs (AMD EPYC).", "r²SCAN relaxation (10 atoms, 5×5×5 k-mesh, 4 steps): 16 s on 16 vCPUs (AMD EPYC).", "r²SCAN single point with band energies (10 atoms, 162 k-points, bands at 145 k-points): 19 s on 16 vCPUs (AMD EPYC).", "Together these used 48 vCPU-minutes."]}}